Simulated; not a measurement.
{"formula": "CaLaGa3S7", "space_group": "P2_1", "property": "dielectric response", "method": {"name": "r²SCAN perturbation theory, at 0 K", "program": "dft", "known_error": "In our tests against measurements, in r²SCAN, electronic permittivities of main-group and closed-shell compounds were typically 4% too high (65 crystals), and static ones under 20 were 4% off (85, mostly measured at room temperature)."}, "notes": ["The indices and the reflectance, at normal incidence, hold well below the gap and above the vibrations, and the polarisability is by Clausius and Mossotti's relation. A single permittivity is a mean over directions, and the single index and the reflectance follow from the mean electronic permittivity. The principal indices are listed lowest first, and the birefringence is their spread.", "Tensors have x along a and y in the plane of a and b, and a Born tensor is that of the atom at its site's listed position, with a row for each direction of the field. An element's sites are numbered in the structure's order.", "The listed frequencies are harmonic, at Γ and transverse, with each degenerate set given once. Stability away from Γ wasn't calculated.", "The static permittivity is for a cell that keeps its shape, so it leaves out any part from a piezoelectric strain.", "The remaining notes are on the crystal's structure and ground state.", "The gap in r²SCAN is typically 20 to 30% too narrow, by our tests."], "caution": "Some of these results are doubtful; see the notes after them.", "structure": {"cell": {"a": 6.238, "b": 9.572, "c": 9.63, "beta": 88.98}, "sites": [["Ca", "2a", 0.0386, 0, 0.4218], ["La", "2a", -0.0022, 0.2984, 0.1021], ["Ga", "2a", 0.4534, 0.4969, 0.8986], ["Ga", "2a", 0.4632, 0.7924, 0.5996], ["Ga", "2a", 0.5077, 0.1473, 0.7578], ["S", "2a", 0.184, 0.292, 0.3908], ["S", "2a", 0.1927, 0.0032, 0.1079], ["S", "2a", 0.276, 0.9823, 0.683], ["S", "2a", 0.2497, 0.5739, 0.0856], ["S", "2a", 0.2729, 0.2959, 0.8565], ["S", "2a", 0.2773, 0.7439, 0.4042], ["S", "2a", 0.2954, 0.623, 0.7284]], "relaxed_in": "r²SCAN", "starting_structure": "a calculated one from the Materials Project"}, "values": {"static_permittivity": 12.4, "electronic_permittivity": 5.24, "ionic_permittivity": 7.13, "refractive_index": 2.29, "principal_refractive_indices": [2.27, 2.271, 2.327], "birefringence": 0.057, "reflectance_below_the_gap": 0.154, "electronic_polarisability_Å3_per_formula_unit": 40.2, "static_permittivity_tensor": [[10.9, 0, -1.2], [0, 11.4, 0], [-1.2, 0, 14.8]], "electronic_permittivity_tensor": [[5.4, 0, -0.06], [0, 5.15, 0], [-0.06, 0, 5.17]], "born_charges_e": [{"site": "Ca", "mean": 2.6, "tensor": [[2.44, -0.31, 0.07], [-0.27, 2.63, -0.37], [0.11, -0.52, 2.73]]}, {"site": "La", "mean": 4.02, "tensor": [[3.96, 0.13, -0.41], [0.11, 4.11, -0.41], [-0.4, -0.24, 4.0]]}, {"site": "Ga1", "mean": 2.51, "tensor": [[2.88, -0.05, 0.07], [0.07, 2.44, -0.12], [0.06, 0.02, 2.2]]}, {"site": "Ga2", "mean": 2.58, "tensor": [[2.81, 0.13, -0.15], [0.02, 2.35, 0.17], [0.2, -0.04, 2.59]]}, {"site": "Ga3", "mean": 2.8, "tensor": [[2.48, -0.05, 0.12], [0.02, 2.89, 0.19], [-0.2, -0.18, 3.02]]}, {"site": "S1", "mean": -2.04, "tensor": [[-2.54, 0.02, -0.33], [0.04, -1.6, -0.07], [-0.25, -0.12, -1.99]]}, {"site": "S2", "mean": -2.1, "tensor": [[-2.56, 0.14, -0.19], [0.13, -2.11, -0.4], [-0.17, -0.32, -1.63]]}, {"site": "S3", "mean": -2.05, "tensor": [[-1.82, -0.34, 0], [-0.27, -2.45, -0.39], [-0.02, -0.2, -1.88]]}, {"site": "S4", "mean": -2.09, "tensor": [[-1.95, -0.23, -0.32], [-0.24, -2.05, -0.2], [-0.14, -0.27, -2.27]]}, {"site": "S5", "mean": -2.09, "tensor": [[-1.95, 0.15, 0.8], [0.06, -2.4, -0.51], [0.71, -0.36, -1.93]]}, {"site": "S6", "mean": -2.0, "tensor": [[-1.59, 0.32, 0.2], [0.27, -1.74, -0.37], [0.09, -0.58, -2.66]]}, {"site": "S7", "mean": -2.13, "tensor": [[-2.16, 0.15, 0.14], [0.11, -2.07, 0.49], [0.01, 0.47, -2.18]]}], "infrared_active_frequencies_cm-1": [48, 54, 55, 57, 73, 76, 78, 80, 86, 88, 90, 94, 100, 102, 106, 109, 111, 114, 116, 119, 129, 139, 142, 143, 149, 153, 154, 158, 160, 162, 166, 168, 172, 173, 177, 185, 189, 190, 197, 203, 208, 210, 223, 226, 250, 294, 298, 299, 303, 303, 306, 316, 323, 330, 338, 350, 355, 365, 367, 373, 377, 380, 386, 389, 395, 416, 418, 430, 430], "permittivity_that_each_adds": [1.33, 0.07, 0.01, 0.05, 0.03, 0.02, 0.01, 0.19, 0.22, 0.0, 0.02, 0.08, 0.23, 0.09, 0.0, 0.0, 0.07, 0.18, 0.0, 0.02, 0.04, 0.15, 0.02, 0.01, 0.23, 0.01, 0.26, 0.03, 0.17, 0.08, 0.13, 0.01, 0.35, 0.15, 0.06, 0.29, 0.09, 0.47, 0.22, 0.13, 0.09, 0.15, 0.09, 0.04, 0.05, 0.05, 0.0, 0.08, 0.07, 0.01, 0.0, 0.05, 0.0, 0.04, 0.05, 0.16, 0.2, 0.01, 0.04, 0.0, 0.04, 0.03, 0.0, 0.31, 0.02, 0.0, 0.02, 0.0, 0.0], "other_optical_frequencies_cm-1": [], "highest_polar_longitudinal_frequency_cm-1": 432}, "ground_state": {"method": "r²SCAN", "program": "dft", "energy_above_hull_meV_per_atom": 13, "magnetic_order": "none"}, "notes_on_the_results": {"notes": ["The k-mesh may be coarse for the vibrations. It wasn't refined further, since a small error in their forces would change the static permittivity by under 4%.", "Of the 7.13 that the ions add to the mean permittivity, 1.33 comes from the vibration at 48 cm⁻¹ (kinetic energy 47% Ca and 43% S). The polar vibrations' mean frequency, weighted by what each adds and taken over inverse squares, is 90 cm⁻¹.", "The lowest optical vibration's kinetic energy is 47% Ca and 43% S, and the highest one's 81% S and 19% Ga."]}, "run_times": {"this_property": ["r²SCAN DFPT Γ-point phonons, permittivity and Born charges with their ground state (24 atoms, 24 k-points, further k-points of its own for the field's response): 3.7 min on 16 vCPUs (AMD EPYC)."]}}